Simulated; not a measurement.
{"formula": "Sr2BiO4", "space_group": "Pbam", "property": "optical response and colour of a metal", "method": {"name": "r²SCAN", "program": "dft", "known_error": "In our tests on 21 metals, its reflectance near 633 nm missed the measured one by 4 percentage points in the median, but by 19 to 28 in copper, TiN and AuAl₂, and in an earlier test by 38 in VN."}, "notes": ["The spectrum is that of independent particles, without local fields or spin–orbit coupling. The free electrons' damping isn't calculated, but taken as 0.1 eV. The transitions between bands are smeared by 0.1 eV, and their lifetimes, which would smooth peaks and dips, are left out.", "A reflectance is a flat surface's at normal incidence, and the colour is that of its mirror reflection in daylight. They and ε are means over polarisations. The film is free-standing and has that mean ε, and the sunlight is AM1.5G. The sphere is far smaller than the wavelength, and a value for a range is a mean over photon energy.", "The lowest plasmon is taken as the first energy at which ε₁ rises through zero with an ε₂ under 2, or under 5 if that zero is sharp. The strongest peak of energy loss can lie far higher."], "caution": "The crystal's structure or ground state is in some doubt; see the notes after the results.", "values": {"unscreened_plasma_energy_of_free_electrons_eV": 1.74, "least_unscreened_plasma_energy_over_polarisations_eV": 1.2, "polarisation_of_plasmon_and_onset": "along c", "lowest_plasmon_eV": 1.12, "interband_onset_eV": 2.27, "width_of_clear_window_above_plasmon_eV": 1.16, "reflectance_percent": {"450 nm": 18, "550 nm": 17, "633 nm": 14, "650 nm": 13}, "permittivity_at_633_nm": {"ε1": 4.8, "ε2": 0.04}, "interband_ε2": {"0.5 eV": 0.01, "0.75 eV": 0.0, "1 eV": 0.0, "1.25 eV": 0.0, "1.5 eV": 0.0, "2 eV": 0.01, "3 eV": 2.3, "5 eV": 3.8}, "colour_CIELAB": {"L*": 48, "a*": -5, "b*": -2, "C*": 6}, "sunlight_absorbed_by_an_opaque_piece_percent": 83, "daylight_through_a_10_nm_film_percent": 87, "width_of_hyperbolic_range_eV": 0.47, "absorption_of_a_small_sphere_in_water_um2_per_um3": {"400 to 700 nm": 5.4, "700 to 1350 nm": 1.5}, "mean_interband_ε2_from_800_to_2500_nm": 0.0}, "structure": {"cell": {"a": 6.163, "b": 10.285, "c": 3.577}, "sites": [["Sr", "4g", 0.0716, 0.3183, 0], ["Bi", "2b", 0, 0, 0.5], ["O", "4g", 0.2233, 0.0477, 0], ["O", "4h", 0.1393, 0.8024, 0.5]], "relaxed_in": "r²SCAN", "starting_structure": "a calculated one from the Alexandria database"}, "ground_state": {"method": "r²SCAN", "program": "dft", "energy_above_hull_meV_per_atom": 41, "magnetic_order": "none"}, "notes_on_the_results": {"notes": ["The free electrons' plasma energy is 1.74 eV (1.3 along a, 1.2 along b and 2.4 along c). The plasmon is given for light polarised along c, where the crystal conducts best. With the transitions between bands, the lowest plasmon lies at 1.12 eV, where that polarisation's ε₁ rises through zero and ε₂, with the free electrons' part, is 0.42. By axis, the lowest plasmons are: 0.59 eV along a, 0.54 eV along b and 1.12 eV along c.", "Up to 8 eV, the mean ε₂ of the transitions between bands has local peaks of 2.9 at 2.8 eV, 4.5 at 5.3 eV and 6.0 at 7.6 eV. For light polarised along c, the ε₂ of the transitions between bands first reaches 1 at 2.27 eV. It stays under 1 from the plasmon up to 2.27 eV, which is a clear window of 1.16 eV.", "At 633 nm, depending on the polarisation, it reflects 15% along a, 16% along b and 11% along c, a contrast of 5 points.", "Between 0.5 and 5 eV, a small sphere of it in water absorbs with its most prominent peak at 0.86 eV, where its cross-section for each volume is 33 μm² per μm³ and ε is −3.4 + 0.92i for the polarisation that absorbs most. The sphere's plasmon needs ε₁ near −3.5 and a small ε₂.", "From 0.59 eV to 1.06 eV the crystal is hyperbolic: ε₁ is negative for one polarisation and positive for another, and in both larger in size than ε₂. The loss matters least at 0.70 eV, where ε is 1.3 + 0.47i along a, 2.0 + 0.41i along b and −7.5 + 1.7i along c. Its lower end is set by the positive ε₁, and just beyond it ε is 0.68 + 0.72i along b. Its upper end is set by the negative ε₁, and just beyond it ε is −0.47 + 0.48i along c.", "The remaining notes are on the crystal's structure and ground state.", "By the formula's charges, its Bi has a partly filled s shell, so in the real crystal those ions may split into two valences and open a gap. In our tests BaBiO₃, SrBiO₃ and BiO₂ were metals with one Bi site, but had gaps in lower forms with two."]}, "run_times": {"this_property": ["r²SCAN single point with independent-particle optics (14 atoms, 240 k-points, 88 empty bands): 34 min on 4 vCPUs (AMD EPYC)."]}}